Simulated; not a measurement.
{"material": "amorphous In₇₃W₁₇Al₁₀ oxide", "nominal_atomic_percent": {"Al": 3.63, "In": 26.5, "O": 63.7, "W": 6.17}, "how_its_cells_were_made": "The learned potential PET-MAD-S 1.6 cooled 6 melts of about 100 atoms (starting temperature 3000 to 3400 K) at 65 to 75 K/ps, with its pressure corrected to DFT's, to 45% of their starting temperature, and then to 300 K in a few ps. VASP, in r²SCAN+rVV10 without spin, then relaxed each glass's atoms and volume at 0 K. Springs kept the hot anions from pairing. So fast a quench leaves more disorder than a real glass has, and the composition may really crystallise or unmix.", "cell": "Number 2 of 5. One cell's values scatter about the glass's.", "atoms_in_the_cell": {"Al": 4, "In": 26, "O": 63, "W": 6}, "structure": {"method": "A learned potential's quench, last relaxed in r²SCAN+rVV10 by our DFT code.", "cubic_cell_side_angstrom": 10.883, "positions_angstrom": {"Al": [[6.54, 1.33, 9.96], [1.36, 9.9, 0.54], [5.86, 4.9, 7.87], [10.39, 5.57, 8.17]], "In": [[3.19, 1.49, 5.12], [4.09, 4.55, 5.31], [5.1, 4.24, 10.68], [7.08, 7.42, 9.25], [4.33, 9.54, 9.5], [2.36, 7.52, 3.37], [9.27, 10.53, 9.99], [1.07, 2.65, 7.75], [4.18, 1.99, 8.0], [4.79, 9.5, 3.95], [5.14, 1.64, 2.35], [1.99, 2.66, 10.76], [8.3, 5.0, 6.16], [1.96, 0.85, 2.43], [8.05, 2.71, 1.56], [5.27, 7.48, 6.34], [2.51, 5.8, 8.64], [10.18, 7.33, 10.55], [6.45, 10.43, 7.12], [9.37, 8.2, 6.97], [1.0, 5.98, 5.57], [7.89, 10.59, 3.98], [7.12, 9.24, 1.19], [10.49, 8.89, 3.52], [9.69, 0.26, 6.78], [6.59, 2.33, 5.23]], "O": [[7.1, 1.8, 3.22], [2.0, 10.68, 5.61], [8.84, 9.49, 2.49], [5.49, 3.35, 8.74], [0.0, 9.29, 10.53], [3.37, 2.18, 1.41], [6.92, 7.36, 2.21], [2.66, 5.71, 4.4], [4.13, 8.18, 2.49], [9.24, 4.15, 8.02], [6.97, 6.4, 7.12], [3.59, 7.22, 9.76], [0.26, 6.73, 3.13], [7.76, 1.92, 8.82], [10.2, 1.14, 8.61], [4.62, 5.84, 1.13], [6.15, 10.4, 2.65], [6.76, 4.42, 2.2], [1.24, 9.62, 2.36], [0.11, 4.45, 4.28], [0.21, 3.3, 9.67], [9.16, 6.9, 8.67], [6.34, 4.06, 6.29], [8.79, 3.21, 5.14], [1.13, 0.79, 0.57], [2.4, 1.6, 8.91], [8.4, 9.82, 7.99], [9.71, 5.86, 1.13], [9.3, 1.65, 0.16], [6.15, 5.63, 9.49], [0.26, 9.43, 7.28], [5.05, 1.0, 6.27], [3.63, 8.47, 5.39], [2.13, 7.15, 1.19], [3.02, 9.47, 0.2], [5.47, 8.44, 0.09], [3.73, 0.35, 3.46], [0.99, 4.73, 7.36], [7.33, 10.87, 10.76], [1.36, 2.15, 3.91], [1.07, 8.21, 4.92], [8.33, 8.37, 10.62], [9.74, 1.09, 3.67], [8.26, 5.87, 4.15], [3.04, 9.67, 7.88], [1.25, 4.43, 1.49], [6.09, 2.39, 0.47], [8.43, 3.94, 10.65], [10.0, 6.28, 6.41], [9.38, 9.51, 5.26], [9.76, 3.45, 2.55], [3.12, 4.24, 9.92], [5.71, 8.66, 8.11], [10.87, 1.92, 6.09], [2.97, 3.02, 6.49], [4.71, 2.87, 4.2], [1.95, 7.27, 7.11], [5.34, 0.46, 8.99], [5.45, 6.1, 4.4], [7.77, 0.72, 5.88], [0.58, 6.16, 9.46], [4.31, 5.64, 7.18], [6.35, 9.15, 5.34]], "W": [[10.77, 5.07, 2.34], [10.4, 2.58, 4.39], [3.84, 7.41, 0.68], [6.77, 5.92, 3.17], [9.25, 2.84, 9.52], [1.96, 9.12, 6.57]]}}, "density": {"method": "The volume that VASP's r²SCAN+rVV10 gave after the learned potential's quench.", "known_error": "It was 4% from the measured density (root mean square) in 45 oxide glasses and dense films.", "g_per_cm3": 6.71}, "thermal_conductivity": {"method": "Calculated by the harmonic theory of Allen and Feldman, in r²SCAN+rVV10 without spin, by our plane-wave PAW DFT code. That relaxed the cell's atoms again at its volume, to 0.003 eV/Å, and found its force constants by perturbation theory, at 500 eV and Γ. They were interpolated to 4×4×4 wavevectors, with the long-ranged forces of the Born charges. A mode's diffusivity sums its couplings to the others by the heat flux, and we gave that sum's delta function a Gaussian's standard deviation of 1.1 meV, which is four spacings of the lower half of the modes. The modes have Bose–Einstein statistics, and the structure is frozen at every temperature. Anharmonicity, the long free paths of sound waves, any electrons' heat and a film's interfaces are left out.", "known_error": "It usually reads low, and it failed its check on films. For about 55 bulk oxide glasses at room temperature, it gave a median 0.8 of the measured value, and 0.65 to 1.1 for eight in ten. About a quarter of those were measured as diffusivities, which we multiplied by our own heat capacities. For 19 oxide and nitride films the median was 0.8 too, but that range was 0.5 to 1.6, and it predicted the changes between one laboratory's films no better than assuming none. In–Zn and In–Ga–Zn oxides read 0.45 to 0.75, and no oxide of Hf or Zr could be checked. Other temperatures are nearly unchecked, and the cold values can be much lower still, as Si₃N₄'s was at 100 K.", "at_300_k_w_per_m_k": 0.711, "along_x_y_and_z_at_300_k_w_per_m_k": [0.717, 0.713, 0.703], "by_temperature_w_per_m_k": {"100 K": 0.388, "150 K": 0.514, "200 K": 0.604, "250 K": 0.667, "300 K": 0.711, "400 K": 0.766, "500 K": 0.796, "600 K": 0.814}}, "dielectric_response": {"method": "Perturbation theory in r²SCAN+rVV10 by our DFT code, on a shifted 2×2×2 mesh, with the ions' part from the harmonic modes at Γ. One soft mode can dominate that part in a cell.", "known_error": "These weren't themselves checked against measurements. In 356 oxide cells both constants were a median 2% above those of a method in VASP, whose static constant erred by about 25% against measured oxides. That one was 1.6 to 1.8 times too high for five of nine films with much La or Zr, and only 0.4 to 0.6 of the four highest measured constants, those of Nb₂O₅, SrTa₂O₆, LaLuO₃ and a bismuth borate.", "electronic_dielectric_constant": 4.22, "static_dielectric_constant": 15.8, "mean_born_charges_e": {"Al": 2.82, "In": 3.41, "O": -2.14, "W": 5.85}}, "notes_on_the_results": {"remarks": ["One melt gave no relaxation. The relaxation stalled."]}, "run_times": ["r²SCAN+rVV10 relaxation, perturbation theory with a field and Allen–Feldman sums in our DFT code (99 atoms): 455 s on 16 vCPUs (AMD EPYC)."]}